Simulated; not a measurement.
{"formula": "SrNi4C", "space_group": "P6/mmm", "property": "relaxed structure and formation energy", "method": {"name": "r²SCAN", "program": "dft", "known_error": "On magnetic metals in our tests, it missed measured formation enthalpies by 0.08 eV per atom and volumes by 2% on average. Its competing phases and elements may have used any of our builds. Put on one zero, their energies agreed within 0.13 meV per atom in nine of ten, but about one magnetic run in fifty ended in another state."}, "notes": ["A learned potential took the relaxation's first steps, and DFT finished it. No distortion of lower symmetry was looked for, except any that an order of spins or orbitals brings, so the crystal may be unstable against one.", "The hull is built from a list of measured and predicted phases of these elements, in the same method. Most of those were relaxed by a learned potential and then loosely by DFT, which in a few left the potential's cell as it was.", "In our tests the cohesive energies of 22 transition metals missed by 0.4 eV per atom on average, and a compound carries its elements' errors in proportion.", "The states at the Fermi level are averaged over about 0.1 eV.", "A label such as Sr1 counts that element's sites, in the structure's order.", "Our list of phases has no other structure of this formula, so none was compared."], "caution": "Some of these results are doubtful; see the notes after them.", "values": {"formation_energy_eV_per_atom": -0.003, "energy_above_hull_meV_per_atom": 75, "cohesive_energy_eV_per_atom": 4.67, "band_gap_eV": 0.0, "states_at_fermi_level_per_eV_per_atom": 0.59, "unenhanced_sommerfeld_coefficient_mJ_per_K2_per_mol_of_atoms": 1.38, "density_g_per_cm3": 7.3, "volume_Å3_per_atom": 12.68, "magnetic_order": "antiferromagnetic", "kind_of_order_is_decided_in_this_method": true, "net_moment_μB_per_formula_unit": 0.0, "dimensions_of_bonding": 3, "is_polar": false, "nearest_neighbours_Å": {"Ni–C": 1.96, "Ni–Ni": 2.53, "Sr–Ni": 2.87}, "neighbours": {"Sr1": "18 Ni (6 at 2.97 and 12 at 3.28 Å) and 2 Sr at 3.32 Å", "Sr2": "12 Ni at 2.87 Å, 6 C at 2.97 Å and 2 Sr at 3.32 Å", "Ni1": "9 Ni (6 at 2.53 and 3 at 2.97 Å) and 3 Sr at 2.97 Å", "Ni2": "2 C at 1.96 Å (99° apart), 7 Ni (2 at 2.53, 1 at 2.56 and 4 at 2.57 Å) and 4 Sr (2 at 2.87 and 2 at 3.28 Å)", "C": "6 Ni at 1.96 Å and 3 Sr at 2.97 Å"}, "lowest_mixture_of_other_formulas": [{"formula": "Ni", "share_of_atoms": 0.517}, {"formula": "Sr4Ni3C5", "space_group": "C2/m", "share_of_atoms": 0.4, "formation_energy_eV_per_atom": -0.186, "structure_is_by_analogy": true}, {"formula": "Sr2Ni3", "space_group": "P-3m1", "share_of_atoms": 0.083, "formation_energy_eV_per_atom": -0.048, "structure_is_from": "OQMD"}], "energy_above_that_mixture_meV_per_atom": 75}, "structure": {"cell": {"a": 5.143, "c": 6.643}, "sites": [["Sr", "1a", 0, 0, 0], ["Sr", "1b", 0, 0, 0.5], ["Ni", "2c", "1/3", "2/3", 0], ["Ni", "6i", 0.5, 0, 0.3075], ["C", "2d", "1/3", "2/3", 0.5]], "relaxed_in": "r²SCAN", "before_relaxation": {"source": "a calculated one, made by putting other elements into a structure from the Materials Project or the Crystallography Open Database and relaxing it with the learned potential PET-OMat", "space_group": "P6/mmm", "cell": {"a": 5.202, "c": 6.631}, "sites": [["Sr", "1a", 0, 0, 0], ["Sr", "1b", 0, 0, 0.5], ["Ni", "2c", "1/3", "2/3", 0], ["Ni", "6i", 0.5, 0, 0.3083], ["C", "2d", "1/3", "2/3", 0.5]]}}, "notes_on_the_results": {"notes": ["Through its 6 C, Sr2 shares edges with 6 Sr. That count leaves out Ni.", "The formation energy is relative to fcc Sr (ferromagnetic in r²SCAN, unlike the real metal; the moments lower that metal by about 8 meV per Sr atom), ferromagnetic fcc Ni and graphite.", "DFT often gives a metal weak moments that the real one lacks, so this one's may not be real."]}, "run_times": {"relaxation_and_ground_state": ["The learned potential PET-OMat, first guess at the structure, which DFT may not use (12 atoms): 7 s on 4 vCPUs (AMD EPYC).", "r²SCAN single point, 7 runs (12 atoms): from 10 s (294 k-points, light settings) to 29 s (294 k-points, spin-polarised, light settings) on 4 vCPUs (AMD EPYC), summing to 2.2 min.", "r²SCAN single point, 20 runs (spin-polarised): from 8 s (24 atoms, 147 k-points, light settings) to 27 s (24 atoms, 400 k-points) on 16 vCPUs (AMD EPYC), summing to 5.9 min.", "r²SCAN relaxation, 3 runs: from 8 s (12 atoms, 294 k-points, 5 steps) to 42 s (24 atoms, 400 k-points, spin-polarised, 4 steps) on 16 vCPUs (AMD EPYC), summing to 65 s.", "r²SCAN single point (12 atoms, 294 k-points, spin-polarised, light settings): 3.0 min on 4 vCPUs (AMD EPYC).", "r²SCAN single point, 2 runs (12 atoms, 294 k-points, spin-polarised, light settings): 2.1 to 3.5 min each on 16 vCPUs (AMD EPYC).", "r²SCAN single point with band energies (24 atoms, 400 k-points, bands at 87 k-points, spin-polarised): 52 s on 16 vCPUs (AMD EPYC).", "Together these used 3.9 vCPU-hours."]}}